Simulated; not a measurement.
{"formula": "Li3Sb11S18", "space_group": "P1", "property": "Bader charges", "method": {"name": "r²SCAN+rVV10, with Bader's analysis of the density", "program": "our DFT code", "known_error": "In our tests on over 100 crystals, our DFT code's and VASP's mean charges of an element differed by 0.01 e in the median, and by about 0.3 e at most, in perchlorates, where our DFT code's match a calculation with all the electrons."}, "notes": ["Sites are numbered by element in the order of the structure's list, and are given only where an element's atoms differ by 0.05 e or more.", "A Bader charge is not an oxidation state: in a salt it's usually smaller, and in an alloy it also counts how the atoms share the space.", "Our own script averages the atoms' charges, and gives any maximum of the density on a bond between two like atoms of a non-metal or metalloid to those atoms.", "The values leave out spin–orbit coupling.", "The remaining notes are on the crystal's structure and ground state.", "The gap in r²SCAN+rVV10 is typically 20 to 30% too narrow, by our tests."], "structure": {"cell": {"a": 6.736, "b": 8.086, "c": 15.39, "alpha": 105.33, "beta": 91.03, "gamma": 107.89}, "sites": [["Li", "1a", 0, 0, 0], ["Li", "1a", 0.0139, 0.4531, 0.0026], ["Li", "1a", 0.885, 0.7786, 0.6982], ["Sb", "1a", 0.1183, 0.6436, 0.3146], ["Sb", "1a", 0.1352, 0.1169, 0.3123], ["Sb", "1a", 0.293, 0.0791, 0.5755], ["Sb", "1a", 0.3006, 0.5617, 0.5869], ["Sb", "1a", 0.4607, 0.8832, 0.1266], ["Sb", "1a", 0.5059, 0.3884, 0.1074], ["Sb", "1a", 0.515, 0.5534, 0.8926], ["Sb", "1a", 0.5404, 0.0271, 0.8816], ["Sb", "1a", 0.7052, 0.351, 0.4234], ["Sb", "1a", 0.7083, 0.839, 0.4638], ["Sb", "1a", 0.8967, 0.2664, 0.6987], ["S", "1a", 0.0201, 0.1717, 0.5082], ["S", "1a", 0.1384, 0.5882, 0.7346], ["S", "1a", 0.1539, 0.1115, 0.7261], ["S", "1a", 0.2014, 0.0579, 0.1475], ["S", "1a", 0.2102, 0.5923, 0.155], ["S", "1a", 0.2734, 0.2606, 0.967], ["S", "1a", 0.286, 0.7454, 0.9686], ["S", "1a", 0.437, 0.0274, 0.3556], ["S", "1a", 0.4532, 0.4945, 0.3892], ["S", "1a", 0.5469, 0.4087, 0.6209], ["S", "1a", 0.5779, 0.8643, 0.635], ["S", "1a", 0.7132, 0.1631, 0.0393], ["S", "1a", 0.7259, 0.6417, 0.041], ["S", "1a", 0.7814, 0.8325, 0.8574], ["S", "1a", 0.801, 0.3165, 0.8558], ["S", "1a", 0.8484, 0.3386, 0.2706], ["S", "1a", 0.8623, 0.7995, 0.2881], ["S", "1a", 0.9664, 0.7137, 0.5091]], "relaxed_in": "r²SCAN+rVV10", "starting_structure": "a calculated one from the Alexandria database"}, "values": {"mean_charges_e": {"Li": 0.9, "Sb": 1.27, "S": -0.92}, "charges_of_unlike_sites_e": {"Sb1": 1.27, "Sb2": 1.28, "Sb3": 1.24, "Sb4": 1.25, "Sb5": 1.29, "Sb6": 1.28, "Sb7": 1.3, "Sb8": 1.29, "Sb9": 1.25, "Sb10": 1.25, "Sb11": 1.26, "S1": -0.93, "S2": -0.89, "S3": -0.88, "S4": -0.94, "S5": -0.94, "S6": -1.02, "S7": -0.91, "S8": -0.92, "S9": -0.9, "S10": -0.91, "S11": -0.96, "S12": -0.96, "S13": -0.91, "S14": -1.03, "S15": -0.93, "S16": -0.83, "S17": -0.82, "S18": -0.96}, "mean_basin_volumes_Å3": {"Li": 3.9, "Sb": 22.3, "S": 28.2}}, "ground_state": {"method": "r²SCAN+rVV10", "program": "our DFT code", "energy_above_hull_meV_per_atom": 3, "magnetic_order": "none"}, "run_times": {"this_property": ["Our DFT code, r²SCAN+rVV10 single point with Bader charges (32 atoms, 60 k-points): 87 s on 16 vCPUs (Intel Xeon)."]}}